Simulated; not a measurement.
{"formula": "Ba6UO8", "space_group": "Fm-3m", "property": "plasma frequency and Fermi velocity", "method": {"name": "r²SCAN+U (U = 1 eV on uranium)", "program": "The DFT code and BoltzTraP2 26.3.1", "known_error": "In our tests on 28 metals, its plasma frequencies missed the measured ones by 13% in the median and were mostly too high, most of all in the magnets Fe and FeSn, at 1.7 and 2.6 times the measured."}, "notes": ["BoltzTraP2 interpolated the bands from 72 irreducible k-points. The sums over the Fermi surface are at 300 K, without spin–orbit coupling. The plasma frequency is Drude's, unscreened. All electrons are taken to have one mean free path λ, which isn't calculated. Correlations that make electrons heavier are left out.", "In reality an actinide's 5f bands are much changed by spin–orbit coupling and by correlation, which are left out, so these figures are only a rough guide wherever those bands reach the Fermi level.", "These figures depend on the U, and this method can leave a real Mott insulator metallic.", "These are the figures of the magnetic order that is given, and can change much with that order.", "The remaining notes are on the crystal's structure and ground state.", "The ground state's moments on uranium are the spins alone, without the orbital moments that spin–orbit coupling brings. The real moments on uranium, and their order, may be quite different, or they may vanish.", "r²SCAN+U can choose the wrong magnetic order, or give one to a crystal that really has none."], "caution": "Some of these results are doubtful; see the notes after them.", "structure": {"cell": {"a": 10.952}, "sites": [["Ba", "24d", 0, 0.25, 0.25], ["U", "4a", 0, 0, 0], ["O", "8c", 0.25, 0.25, 0.25], ["O", "24e", 0.1986, 0, 0]], "relaxed_in": "r²SCAN+U (U = 1 eV on uranium)", "starting_structure": "a guess, made by putting other elements into another crystal's structure, and relaxing or resizing it with learned potentials"}, "values": {"plasma_frequency_eV": 0.98, "rms_fermi_velocity_1e5_m_per_s": 2.35, "resistivity_times_mean_free_path_1e-16_ohm_m2": 129, "spin_polarisation_of_current_percent": 78}, "ground_state": {"method": "r²SCAN+U", "program": "dft", "energy_above_hull_meV_per_atom": 17, "magnetic_order": "ferromagnetic"}, "notes_on_the_results": {"notes": ["The mean plasma frequency is 0.93 eV for the majority spin and 0.32 eV for the minority spin, which add in squares. In these sums the two spins have 0.10 and 0.04 states per eV and atom, with root-mean-square velocities of 2.64 and 1.43 × 10⁵ m/s. With one relaxation time, the current's spin polarisation is 78%, in favour of the majority spin.", "In this method it has few carriers, whose number rests on a slight overlap of the bands, so these figures are only rough.", "The remaining notes are on the crystal's structure and ground state.", "The crystal comes out as a metal with its U, which suits insulators: a U favours moments, and an order of charges or orbitals that would open a gap can be missed."]}, "run_times": {"this_property": ["r²SCAN+U single point with band energies, 5 runs (15 atoms, 432 k-points, spin-polarised): from 26 s (bands at 16 k-points) to 2.0 min (bands at 320 k-points) on 16 vCPUs (Intel Xeon), summing to 4.9 min.", "BoltzTraP2, band interpolation and Boltzmann transport, 3 runs (15 atoms, 8 bands): from 3 s (35 irreducible k-points) to 4 s (72 irreducible k-points) on 4 vCPUs (Intel Xeon), summing to 11 s.", "Together these used 79 vCPU-minutes."]}}